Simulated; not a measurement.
{"formula": "GdPt2InSi", "space_group": "P4/nmm", "property": "Bader charges", "method": {"name": "r²SCAN, with Bader's analysis of the density", "program": "our DFT code", "known_error": "In our tests on over 100 crystals, our DFT code's and VASP's mean charges of an element differed by 0.01 e in the median, and by about 0.3 e at most, in perchlorates, where our DFT code's match a calculation with all the electrons."}, "notes": ["Sites are numbered by element in the order of the structure's list, and are given only where an element's atoms differ by 0.05 e or more.", "A Bader charge is not an oxidation state: in a salt it's usually smaller, and in an alloy it also counts how the atoms share the space.", "Our own script averages the atoms' charges, and gives any maximum of the density on a bond between two like atoms of a non-metal or metalloid to those atoms.", "Electrons between the atoms, as in an electride, count as an atom's unless the density has a maximum there.", "The values leave out spin–orbit coupling.", "The remaining notes are on the crystal's structure and ground state.", "r²SCAN can choose the wrong magnetic order in a metal."], "values": {"mean_charges_e": {"Gd": 1.74, "Pt": -1.58, "In": 0.32, "Si": 1.1}, "charges_of_unlike_sites_e": {"Pt1": -1.35, "Pt2": -1.82}, "mean_basin_volumes_Å3": {"Gd": 17.3, "Pt": 24.5, "In": 19.2, "Si": 10.9}}, "structure": {"origin_choice": 2, "cell": {"a": 4.208, "c": 10.887}, "sites": [["Gd", "2c", 0.25, 0.25, 0.2338], ["Pt", "2a", 0.75, 0.25, 0], ["Pt", "2c", 0.25, 0.25, 0.6698], ["In", "2b", 0.75, 0.25, 0.5], ["Si", "2c", 0.25, 0.25, 0.8822]], "relaxed_in": "r²SCAN", "starting_structure": "a calculated one from the Open Quantum Materials Database"}, "ground_state": {"method": "r²SCAN", "program": "our DFT code", "energy_above_hull_meV_per_atom": 0, "magnetic_order": "antiferromagnetic"}, "run_times": {"this_property": ["Our DFT code, r²SCAN single point with Bader charges (20 atoms, 216 k-points, spin-polarised): 3.8 min on 16 vCPUs (Intel Xeon)."]}}